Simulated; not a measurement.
{"formula": "LaMg2PtIn", "space_group": "I4mm", "property": "plasma frequency and Fermi velocity", "method": {"name": "r²SCAN", "program": "The DFT code and BoltzTraP2 26.3.1", "known_error": "In our tests on 28 metals, its plasma frequencies missed the measured ones by 13% in the median and were mostly too high, most of all in the magnets Fe and FeSn, at 1.7 and 2.6 times the measured."}, "notes": ["BoltzTraP2 interpolated the bands from 161 irreducible k-points. The sums over the Fermi surface are at 300 K, without spin–orbit coupling. The plasma frequency is Drude's, unscreened. All electrons are taken to have one mean free path λ, which isn't calculated. Correlations that make electrons heavier are left out."], "structure": {"cell": {"a": 4.253, "c": 13.238}, "sites": [["La", "2a", 0, 0, 0], ["Mg", "4b", 0, 0.5, 0.2179], ["Pt", "2a", 0, 0, 0.5864], ["In", "2a", 0, 0, 0.3759]], "relaxed_in": "r²SCAN", "starting_structure": "a calculated one from the Open Quantum Materials Database"}, "values": {"plasma_frequency_eV": 4.95, "rms_fermi_velocity_1e5_m_per_s": 6.66, "resistivity_times_mean_free_path_1e-16_ohm_m2": 13.8, "lowest_plasma_frequency_eV": 3.59, "highest_plasma_frequency_eV": 5.51, "resistivity_times_mean_free_path_along_best_axis_1e-16_ohm_m2": 11.2, "resistivity_times_mean_free_path_along_worst_axis_1e-16_ohm_m2": 26.1}, "ground_state": {"method": "r²SCAN", "program": "dft", "energy_above_hull_meV_per_atom": 62, "magnetic_order": "none"}, "notes_on_the_results": {"notes": ["The plasma frequency is 5.51 eV in the ab plane and 3.59 along c, with a root mean square of 4.95. On their own k-mesh, these sums have 0.51 states per eV and atom at the Fermi level.", "The resistivity times λ is 11.2 × 10⁻¹⁶ Ω m² in the ab plane and 26.1 along c, with a harmonic mean of 13.8."]}, "run_times": {"this_property": ["r²SCAN single point with band energies, 3 runs (5 atoms, 400 k-points): from 17 s (bands at 87 k-points) to 25 s (bands at 320 k-points) on 4 vCPUs (AMD EPYC), summing to 63 s.", "BoltzTraP2, band interpolation and Boltzmann transport, 2 runs (5 atoms, 5 bands): 10 s (87 irreducible k-points) and 10 s (161 irreducible k-points) on 4 vCPUs (AMD EPYC).", "Together these used 5.5 vCPU-minutes."]}}